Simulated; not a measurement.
{"formula": "TbH2Br", "space_group": "R-3m", "property": "surface energy and band edges", "of": {"face": "(0 0 0 1)", "termination": "Br, with Tb at 1.94 Å beneath it as cut"}, "method": {"name": "r²SCAN+rVV10 on a slab, with HSE06 for the band edges that are marked so", "program": "our DFT code", "known_error": "In our tests on ten faces, ionisation energies were on average 0.4 eV off in HSE06 and 0.8 in r²SCAN, and up to 1.1 and 1.7 too low (MgO), and seven faces' affinities 0.3 and 0.4 eV off on average, and up to 0.9 and 1.2; the surface energy is untested."}, "notes": ["Layers, chains or molecules can stay where the learned potential left them, with forces under the limit, so the outer atoms' moves are unsure.", "The cut breaks no bond between nearest neighbours.", "The band edges leave out the 4f levels of Tb, which may really lie in the gap and set the ionisation energy or the affinity.", "The slab is bare and stoichiometric. A learned potential (PET-OMat) chose its cut and starting positions, from which r²SCAN+rVV10 relaxed it, with its middle held. A reconstruction may have been missed.", "The remaining notes are on the crystal's structure and ground state.", "Tb is calculated as trivalent, with its 4f electrons held in the core, so their moment and levels are left out. Its PAW file is pslibrary's, regenerated with an added f projector that was set by agreement with VASP.", "The gap in r²SCAN+rVV10 is typically 20 to 30% too narrow, by our tests."], "structure": {"cell": {"a": 3.755, "c": 30.834}, "sites": [["Tb", "6c", 0, 0, 0.1146], ["H", "6c", 0, 0, 0.1867], ["H", "6c", 0, 0, 0.4544], ["Br", "6c", 0, 0, 0.2816]], "relaxed_in": "r²SCAN+rVV10", "starting_structure": "a calculated one from the Materials Project", "slab": {"atoms": 24, "thickness_A": 30.8, "surface_cell": {"a": 3.75, "b": 3.75, "gamma": 120.0}}}, "values": {"surface_energy_J_per_m2": 0.13, "cleavage_energy_meV_per_A2": 15.8, "ionisation_energy_eV": 5.41, "electron_affinity_eV": 3.41, "ionisation_energy_hse06_eV": 5.6, "electron_affinity_hse06_eV": 3.2, "gap_at_face_eV": 1.99, "tensile_surface_stress_averaged_over_directions_N_per_m": 0.0, "outer_atoms_move_out_from_slab_middle_A": {"Br": 0.0}}, "ground_state": {"method": "r²SCAN+rVV10", "program": "our DFT code", "energy_above_hull_meV_per_atom": 0, "magnetic_order_without_4f_moments": "none"}, "run_times": {"this_property": ["The learned potential PET-OMat, first guess at the structure, which DFT may not use (8 atoms): 8 s on 4 vCPUs (Intel Xeon).", "The learned potential PET-OMat, screening and relaxations of candidate slabs (at most 128 atoms, 13 faces): 2.2 min on 16 vCPUs (AMD EPYC).", "Our DFT code, r²SCAN+rVV10 relaxation in a fixed cell, 2 runs (25 k-points, cell with vacuum, 2 steps): 5 s (16 atoms) and 5 s (24 atoms) on 16 vCPUs (Intel Xeon).", "Our DFT code, r²SCAN+rVV10 single point, 4 runs: from 7 s (16 atoms, 16 k-points, cell with vacuum) to 17 s (24 atoms, 36 k-points, cell with vacuum) on 4 vCPUs (Intel Xeon), summing to 42 s.", "Our DFT code, r²SCAN+rVV10 single point with band energies (24 atoms, 36 k-points, bands at 16 k-points, cell with vacuum): 10 s on 16 vCPUs (Intel Xeon).", "Our DFT code, r²SCAN+rVV10 single point with band energies, 2 runs (8 atoms, bands at 1 k-point): 6 s (100 k-points) and 6 s (64 k-points) on 4 vCPUs (Intel Xeon).", "Our DFT code, HSE06 single point with band energies (8 atoms, 100 k-points, bands at 2 k-points): 37 s on 16 vCPUs (AMD EPYC).", "Our DFT code, HSE06 single point (16 atoms, 16 k-points, cell with vacuum): 43 s on 16 vCPUs (AMD EPYC).", "Together these used 66 vCPU-minutes."]}}